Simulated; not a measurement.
{"formula": "Ti3AlC2", "space_group": "P6_3/mmc", "property": "the optical frequencies, with the atoms that move in each", "method": {"name": "lattice dynamics at Γ, starting from the crystal as relaxed in AM05", "program": "VASP 6.6.1", "run_in": "AM05", "as_run": ["VASP calculated the vibrations at Γ from displacements in AM05, for the relaxed crystal."], "in_general": "The harmonic frequencies at the zone centre of the primitive cell are calculated in the ground state's own method and magnetic order, for a metal or an insulator. They leave out the longitudinal shift, anharmonicity and the rest of the zone, so they can't show that a crystal is stable. Against 15 or more crystals' measurements, r²SCAN's and HSE06's highest frequency was typically 2 or 3% off, more if soft. Our DFT code gives the force constants, or VASP the forces on displaced atoms, from which our own scripts take them. The scripts impose the crystal's symmetry and the acoustic sum rule, and find the modes."}, "notes": ["VASP calculated the vibrations at Γ from displacements in AM05, for the relaxed crystal."], "structure": {"cell": {"a": 3.046, "c": 18.514}, "sites": [["Ti", "2a", 0, 0, 0], ["Ti", "4f", "1/3", "2/3", 0.1266], ["Al", "2b", 0, 0, 0.25], ["C", "4f", "1/3", "2/3", 0.569]], "relaxed_in": "AM05", "starting_structure": "a calculated one from the Materials Project"}, "values": {"lowest_optical_vibration_at_Γ_in_cm⁻¹": 76, "highest_vibration_at_Γ_without_the_longitudinal_shift_in_cm⁻¹": 675}, "notes_on_the_results": {"notes": ["Optical vibrations at Γ in cm⁻¹, each with the element that has the largest share of its kinetic energy: 76 (×2, 86% Ti), 117 (87% Ti), 128 (×2, 67% Al), 167 (×2, 85% Al), 189 (×2, 92% Ti), 200 (49% Ti), 205 (×2, 61% Ti), 276 (93% Ti), 289 (78% Al), 292 (×2, 100% Ti), 292 (×2, 98% Ti), 342 (53% Al), 404 (98% Ti), 417 (89% Ti), 563 (84% C), 572 (84% C), 642 (×2, 91% C), 643 (×2, 92% C), 647 (×2, 85% C), 648 (×2, 85% C), 671 (93% C), 675 (93% C).", "Each element's frequency in cm⁻¹, if one of its atoms moved in every primitive cell, all in step, with the other atoms held, as a root mean square over sites and directions: Ti 290, Al 208 and C 603. That leaves out the forces between an atom and its own copies, the nearest 3.0 Å away, so an atom that moved alone could be far faster. The root mean square of all the frequencies at Γ, with the three acoustic ones as zero, is 413 cm⁻¹."]}, "run_times": {"this_calculation": ["VASP, AM05 forces in one displaced cell for Γ phonons, 7 runs (12 atoms, 768 k-points): 1.9 to 5.5 min each on 16 vCPUs, summing to 31 min."]}}